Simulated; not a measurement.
{"formula": "CH7NO", "space_group": "Pbca", "property": "relaxed structure and formation energy", "method": {"name": "r²SCAN+rVV10", "program": "dft", "known_error": "On molecular and organic crystals with hydrogen in our tests, none with a Hubbard U, it put 14 formation energies 0.1 eV per atom below their measured enthalpies, and made volumes 5% too small, on average. Its competing phases and elements may have used any of our builds. Put on one zero, their energies agreed within 0.13 meV per atom in nine of ten, but about one magnetic run in fifty ended in another state."}, "notes": ["A learned potential took the relaxation's first steps, and DFT finished it. No distortion of lower symmetry was looked for, except any that an order of spins or orbitals brings, so the crystal may be unstable against one.", "The hull is built from a list of measured and predicted phases of these elements, in the same method. Most of those were relaxed by a learned potential and then loosely by DFT, which in a few left the potential's cell as it was.", "The formation energy leaves out zero-point energy, which matters with so much hydrogen, and in our tests those of compounds rich in N–H bonds lay 0.06 to 0.19 eV per atom below their measured enthalpies.", "The cohesive energy is relative to free atoms, and not to free molecules.", "An organic compound can lie far above the hull and still keep, since its bonds change only over high barriers.", "The groups are judged by their atoms' distances, and leave out bonds to metals.", "A label such as H1 counts that element's sites, in the structure's order.", "The formation energy is relative to graphite, H₂ molecules, O₂ molecules and N₂ molecules.", "Our list of phases has no other structure of this formula, so none was compared.", "In a crystal of molecules, the gap in r²SCAN+rVV10 was typically 35 to 45% narrower than by G₀W₀ in our tests."], "values": {"formation_energy_eV_per_atom": -0.455, "energy_above_hull_meV_per_atom": 82, "cohesive_energy_eV_per_atom": 3.63, "band_gap_eV": 5.61, "gap_is_direct": true, "least_direct_gap_eV": 5.61, "density_g_per_cm3": 1.1, "volume_Å3_per_atom": 7.38, "magnetic_order": "none", "covalent_groups_of_non_metals_per_formula_unit": {"CH4O": 1, "NH3": 1}, "dimensions_of_bonding": 0, "is_polar": false, "nearest_neighbours_Å": {"H–N": 1.02, "H–O": 1.02, "C–H": 1.09}, "neighbours": {"C": "3 H (2 at 1.09 and 1 at 1.10 Å) and 1 O at 1.42 Å", "H1, H2 and H4": "1 N at 1.02 Å, facing 1 O at 2.09 to 2.14 Å (N–H···O 164 to 177°)", "H3, H6 and H7": "1 C at 1.09 to 1.10 Å", "H5": "1 O at 1.02 Å, facing 1 N at 1.65 Å (O–H···N 177°)", "O": "1 H at 1.02 Å and 1 C at 1.42 Å", "N": "3 H at 1.02 Å"}, "lowest_mixture_of_other_formulas": [{"formula": "NH3·H2O", "space_group": "Pbca", "share_of_atoms": 0.7, "formation_energy_eV_per_atom": -0.675}, {"formula": "CH4", "space_group": "I-43m", "share_of_atoms": 0.25, "formation_energy_eV_per_atom": -0.258, "structure_is_from": "the Materials Project"}, {"formula": "C", "share_of_atoms": 0.05}], "energy_above_that_mixture_meV_per_atom": 82}, "measured": ["Measured at 4 K: a = 7.591 Å, b = 11.023 Å and c = 7.661 Å (Fortes et al., Journal of Applied Crystallography, 2009; COD 2300260). That crystal had deuterium in place of hydrogen. The relaxed volume is 7.9% smaller. In the measured cell, the relaxed fractional coordinates put every atom but H within 0.04 Å of its measured place, and every H within 0.11 Å.", "Measured: volume 8.01 Å³/atom (4 K, diffraction).", "Measured: volume 8.34 Å³/atom (180 K, diffraction)."], "structure": {"cell": {"a": 7.348, "b": 10.694, "c": 7.517}, "sites": [["C", "8c", 0.2164, 0.2342, 0.0491], ["H", "8c", 0.0518, 0.0519, 0.3224], ["H", "8c", 0.061, 0.5598, 0.6743], ["H", "8c", 0.078, 0.1997, 0.0262], ["H", "8c", 0.1065, 0.5405, 0.3311], ["H", "8c", 0.1506, 0.0902, 0.6037], ["H", "8c", 0.1918, 0.6838, 0.9601], ["H", "8c", 0.2454, 0.7122, 0.1864], ["O", "8c", 0.2306, 0.1357, 0.5139], ["N", "8c", 0.0261, 0.0101, 0.7471]], "relaxed_in": "r²SCAN+rVV10", "before_relaxation": {"source": "a measured one, of the deuterated compound, from the Crystallography Open Database", "space_group": "Pbca", "cell": {"a": 7.591, "b": 11.023, "c": 7.661}, "sites": [["C", "8c", 0.2169, 0.2369, 0.0461], ["H", "8c", 0.0487, 0.0477, 0.3217], ["H", "8c", 0.0534, 0.5574, 0.6748], ["H", "8c", 0.0841, 0.2063, 0.0183], ["H", "8c", 0.1053, 0.5406, 0.3282], ["H", "8c", 0.1565, 0.091, 0.5995], ["H", "8c", 0.2004, 0.6887, 0.9586], ["H", "8c", 0.2486, 0.7143, 0.1789], ["O", "8c", 0.2336, 0.1363, 0.5139], ["N", "8c", 0.0267, 0.0095, 0.7466]]}}, "notes_on_the_results": {"notes": ["Its volume ends 8% smaller than in the measured structure from which it began. The calculation leaves out thermal and zero-point expansion.", "The strongest bonds, judged by their lengths, form separate CH₄O and NH₃ groups, and the shortest contact between those is H–N at 1.65 Å. Between atoms other than H it is O–N at 2.67 Å.", "The relaxed crystal is itself among the listed phases, and the Materials Project or the COD lists a sample in its space group.", "No moments survive from a start with parallel spins.", "The band gap is direct, at Γ."]}, "run_times": {"relaxation_and_ground_state": ["The learned potential PET-MAD, first guess at the structure, which DFT may not use (80 atoms): 35 s on 4 vCPUs (AMD EPYC).", "r²SCAN+rVV10 single point (80 atoms, 3×3×3 k-mesh, spin-polarised): 12 s on 16 vCPUs (AMD EPYC).", "r²SCAN+rVV10 relaxation, 2 runs (80 atoms): 36 s (3×3×3 k-mesh, 12 steps) and 45 s (72 k-points, 2 steps) on 16 vCPUs (Intel Xeon).", "r²SCAN+rVV10 single point with band energies, 2 runs (80 atoms, 3×3×3 k-mesh): 20 s (bands at 4 k-points) and 23 s (bands at 42 k-points) on 16 vCPUs (Intel Xeon).", "Together these used 39 vCPU-minutes."]}}